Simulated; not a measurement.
{"formula": "CaRh2Ge2", "space_group": "I4/mmm", "property": "surface energy and work function", "of": {"face": "(1 0 1)", "termination": "half a plane of Ca, with Rh at 0.96 Å beneath it as cut"}, "method": {"name": "r²SCAN on a slab", "program": "dft", "known_error": "In our r²SCAN tests, work functions were 0.2 eV too low on average and up to 0.7 (37 faces of 16 crystals), and five elements' mean surface energies within 21% of measurement; compounds' are untested."}, "notes": ["The surface stress is rough: in our test on one face of a metal, it went from 0.8 to 1.9 N/m with the mesh and the thickness.", "The cut leaves half of one plane on each side, and a face that ends in a whole plane can have very different values.", "The cut breaks 17.2 Ca–Ge (3.21 Å), 17.2 Ca–Rh (3.33 Å), 8.6 Rh–Ge (2.44 Å) and 8.6 Rh–Rh (2.93 Å) bonds per nm², for the two new faces together.", "The slab is bare and stoichiometric. A learned potential (PET-OMat) chose its cut and starting positions, from which r²SCAN relaxed it. A reconstruction may have been missed, and no other thickness was tried."], "values": {"surface_energy_J_per_m2": 1.55, "work_function_eV": 3.46, "tensile_surface_stress_averaged_over_directions_N_per_m": 0.5, "outer_atoms_move_out_from_slab_middle_A": {"Ca": -0.26}}, "structure": {"cell": {"a": 4.143, "c": 10.41}, "sites": [["Ca", "2a", 0, 0, 0], ["Rh", "4d", 0, 0.5, 0.25], ["Ge", "4e", 0, 0, 0.3733]], "relaxed_in": "r²SCAN", "starting_structure": "a calculated one from the Materials Project", "slab": {"atoms": 40, "thickness_A": 15.4, "surface_cell": {"a": 4.14, "b": 11.2, "gamma": 90.0}}}, "ground_state": {"method": "r²SCAN", "program": "dft", "energy_above_hull_meV_per_atom": 0, "magnetic_order": "none"}, "notes_on_the_results": {"notes": ["Another cut of this face gives 1.58 J/m², as the mean of its two sides."]}, "run_times": {"this_property": ["The learned potential PET-OMat, first guess at the structure, which DFT may not use (5 atoms): 8 s on 4 vCPUs (AMD EPYC).", "The learned potential PET-OMat, screening and relaxations of candidate slabs, 3 runs (at most 112 atoms): from 32 s (1 face) to 2.5 min (13 faces) on 16 vCPUs (AMD EPYC), summing to 3.6 min.", "r²SCAN relaxation in a fixed cell, 5 runs (cell with vacuum): from 15 s (15 atoms, 81 k-points, 4 steps) to 64 s (30 atoms, 45 k-points, 5 steps) on 16 vCPUs (AMD EPYC), summing to 3.9 min.", "r²SCAN single point, 4 runs: from 43 s (5 atoms, 2,548 k-points) to 72 s (5 atoms, 2,450 k-points) on 4 vCPUs (AMD EPYC), summing to 3.7 min.", "r²SCAN single point, 6 runs: from 17 s (10 atoms, 1,190 k-points) to 91 s (30 atoms, 98 k-points, cell with vacuum) on 16 vCPUs (AMD EPYC), summing to 4.9 min.", "Together these used 3.6 vCPU-hours.", "These runs were for 5 cuts of its faces together."]}}